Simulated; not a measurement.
{"formula": "OsO4", "space_group": "C2/c", "property": "relaxed structure and ground state", "method": {"name": "revPBE", "program": "dft", "in_general": "The crystal is relaxed with density functional theory in a plane-wave PAW code, using revPBE, a GGA functional, with spin. DFT starts from a learned potential's guess (PET-MAD or PET-OMat) where that lies near the starting structure, and from the starting structure too where the guess goes far. A few collinear magnetic orders are tried wherever a moment survives, and the relaxation keeps the starting symmetry unless such an order lowers it. All this is at 0 K, for perfectly ordered crystals, without zero-point energy, spin–orbit coupling, a Hubbard U or long-range dispersion forces.", "caveats": ["An early structure has it in C2. This is the later one, in C2/c."]}, "caution": "Some of these results are doubtful; see the notes after them.", "structure": {"cell": {"a": 9.785, "b": 6.559, "c": 14.432, "beta": 128.85}, "sites": [["Os", "4e", 0, 0.2192, 0.25], ["O", "8f", 0.1176, 0.0682, 0.3747], ["O", "8f", 0.1413, 0.3705, 0.248]], "relaxed_in": "revPBE", "starting_structure": "a calculated one from the Materials Project", "before_relaxation": {"space_group": "C2/c", "cell": {"a": 9.322, "b": 4.436, "c": 8.466, "beta": 116.43}, "sites": [["Os", "4e", 0, 0.2467, 0.25], ["O", "8f", 0.1172, 0.0232, 0.4252], ["O", "8f", 0.1192, 0.47, 0.1927]]}}, "values": {"volume_Å3_per_atom": 36.07, "density_g_per_cm3": 2.34, "formation_energy_eV_per_atom": -1.025, "band_gap_eV": 3.78, "least_direct_gap_eV": 3.78, "magnetic_order": "none"}, "notes_on_the_results": {"notes": ["Relaxed OsO₄: space group C2/c, 10 atoms in the primitive cell, 36.07 Å³ per atom, 2.34 g/cm³", "Neighbours: Os has 4 O at 1.72 Å [OsO₄ tetrahedron]. O1 has 1 Os at 1.72 Å. O2 has 1 Os at 1.72 Å.", "The strongest bonds, judged by their lengths, form separate OsO₄ groups, and the shortest contact between those is O–O at 3.70 Å.", "DFT ends in this structure from a learned potential's guess, which lay near the starting structure.", "Formation energy: −1.025 eV per atom, from hcp Os (space group P6_3/mmc) and O₂ molecules.", "Magnetism: no moments survive from a start with parallel spins.", "Band gap (revPBE): 3.78 eV, direct, at the zone-boundary point k = (1, 0, −1). The valence bands are as high at the zone-boundary point k = (0.5, 0.5, −0.5), to within 0.01 eV. Here k is in the reciprocal axes of the conventional cell."], "on_the_method": {"caveats": ["Its layers, chains or molecules are all but unbound in this functional, so its volume probably depends on where the relaxation stopped."]}}, "run_times": {"this_calculation": ["revPBE single point (10 atoms, 64 k-points, spin-polarised): 6 s on 4 vCPUs (Intel Xeon).", "revPBE relaxation, unconverged (10 atoms, 64 k-points, 30 steps): 67 s on 4 vCPUs (Intel Xeon).", "revPBE relaxation (10 atoms, 30 k-points, 2 steps): 6 s on 4 vCPUs (Intel Xeon).", "revPBE relaxation (10 atoms, 120 k-points, 2 steps): 4 s on 16 vCPUs (AMD EPYC).", "revPBE single point with band energies, 3 runs (10 atoms, 30 k-points): from 4 s (bands at 11 k-points) to 11 s (bands at 78 k-points) on 4 vCPUs (Intel Xeon), summing to 23 s.", "Together these used 7.9 vCPU-minutes."]}}